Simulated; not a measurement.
{"formula": "Sc2Mn4Si5", "space_group": "Ibam", "property": "electric field gradients and quadrupole couplings", "method": {"name": "r²SCAN", "program": "dft", "known_error": "In our tests on 74 crystals, none a known magnet or with a U, 83 quadrupole couplings lay typically 10% from the measured ones, but small ones can be far off, and in four salts with nearly degenerate d orbitals Fe's Mössbauer splittings were mostly 1.6 to 3 times too large."}, "notes": ["The gradients are for atoms at rest. Vzz is the tensor's principal value of largest size. A coupling is the size of eQVzz/h, for the isotope's tabulated quadrupole moment Q (Stone, IAEA, INDC(NDS)-0833, 2021). A site's number counts its element's sites in the structure's order.", "The remaining notes are on the crystal's structure and ground state.", "r²SCAN can give a metal moments that are too large, or that the real one lacks, and can choose the wrong order."], "caution": "The crystal's structure or ground state is in some doubt; see the notes after the results.", "values": {"sites": {"Sc": {"Vzz_1e21_V_per_m2": 0.66, "asymmetry": 0.17, "isotope": "45Sc", "quadrupole_coupling_size_MHz": 3.49, "highest_NQR_line_MHz": 0.746}, "Mn1": {"Vzz_1e21_V_per_m2": -5.42, "asymmetry": 0.22, "isotope": "55Mn", "quadrupole_coupling_size_MHz": 43.3, "highest_NQR_line_MHz": 12.9}, "Mn2": {"Vzz_1e21_V_per_m2": -3.69, "asymmetry": 0.53, "isotope": "55Mn", "quadrupole_coupling_size_MHz": 29.5, "highest_NQR_line_MHz": 8.43}, "Si1": {"Vzz_1e21_V_per_m2": 3.13, "asymmetry": 0.47}, "Si2": {"Vzz_1e21_V_per_m2": 4.68, "asymmetry": 0.5}, "Si3": {"Vzz_1e21_V_per_m2": 2.78, "asymmetry": 0.14}}}, "structure": {"cell": {"a": 7.589, "b": 15.981, "c": 5.039}, "sites": [["Sc", "8j", 0.1199, 0.1421, 0], ["Mn", "8g", 0, 0.3069, 0.25], ["Mn", "8j", 0.2499, 0.4414, 0], ["Si", "4a", 0, 0, 0.25], ["Si", "8j", 0.0713, 0.5665, 0], ["Si", "8j", 0.2057, 0.7895, 0]], "relaxed_in": "r²SCAN", "starting_structure": "a guess, made by putting other elements into another crystal's structure, and relaxing or resizing it with learned potentials"}, "ground_state": {"method": "r²SCAN", "program": "dft", "energy_above_hull_meV_per_atom": 0, "magnetic_order": "antiferromagnetic"}, "notes_on_the_results": {"notes": ["At Mn1, Mn2, Si1, Si2 and Si3, a coarser mesh of k-points may change the gradient by up to a quarter, or by 0.04 × 10²¹ V/m² where it is small.", "The gradients are those of the magnetic state, whose order, uneven filling of the orbitals or slight distortion can give a site a gradient or an asymmetry that the structure's symmetry forbids. Where it makes a site's atoms differ, the largest is given. Vzz runs from +0.54 to +0.66 at Sc, from −3.69 to −3.27 at Mn2, from +4.46 to +4.68 at Si2 and from +2.42 to +2.78 at Si3. An NQR line leaves out the hyperfine field of that order, which would split it.", "The remaining notes are on the crystal's structure and ground state.", "A non-collinear magnetic order, of which none was calculated, is likely to be lower.", "In its magnetic order, a distortion shifts atoms by up to 0.01 Å, which is averaged out in the structure that is given."]}, "run_times": {"this_property": ["r²SCAN single point with electric field gradients, 2 runs (22 atoms, spin-polarised): 2.7 min (320 k-points) and 4.0 min (648 k-points) on 16 vCPUs (AMD EPYC)."]}}